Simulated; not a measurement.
{"formula": "Sc6RuAl", "space_group": "I4/mmm", "property": "Bader charges", "method": {"name": "r²SCAN, with Bader's analysis of the density", "program": "our DFT code", "known_error": "In our tests on over 100 crystals, our DFT code's and VASP's mean charges of an element differed by 0.01 e in the median, and by about 0.3 e at most, in perchlorates, where our DFT code's match a calculation with all the electrons."}, "notes": ["Sites are numbered by element in the order of the structure's list, and are given only where an element's atoms differ by 0.05 e or more.", "A range is over the atoms of one site, which the magnetic order or its distortion makes unlike.", "A Bader charge is not an oxidation state: in a salt it's usually smaller, and in an alloy it also counts how the atoms share the space.", "Our own script averages the atoms' charges, and gives any maximum of the density on a bond between two like atoms of a non-metal or metalloid to those atoms.", "Electrons between the atoms, as in an electride, count as an atom's unless the density has a maximum there.", "The remaining notes are on the crystal's structure and ground state.", "r²SCAN can give a metal moments that are too large, or that the real one lacks, and can choose the wrong order."], "caution": "The crystal's structure or ground state is in some doubt; see the notes after the results.", "values": {"mean_charges_e": {"Sc": 0.75, "Ru": -2.67, "Al": -1.63}, "charges_of_unlike_sites_e": {"Sc1": 0.02, "Sc2": {"from": 1.09, "to": 1.14}}, "mean_basin_volumes_Å3": {"Sc": 18.4, "Ru": 32.9, "Al": 27.6}, "electrons_outside_the_atoms_per_formula_unit": 0.19}, "structure": {"cell": {"a": 4.613, "c": 16.212}, "sites": [["Sc", "4e", 0, 0, 0.2518], ["Sc", "8g", 0, 0.5, 0.1016], ["Ru", "2a", 0, 0, 0], ["Al", "2b", 0, 0, 0.5]], "relaxed_in": "r²SCAN", "starting_structure": "a calculated one from the Alexandria database"}, "ground_state": {"method": "r²SCAN", "program": "our DFT code", "energy_above_hull_meV_per_atom": 89, "magnetic_order": "antiferromagnetic", "kind_of_order_is_decided_in_this_method": false}, "notes_on_the_results": {"notes": ["The density has maxima away from the nuclei, whose 0.19 electrons per formula unit belong to no atom.", "The remaining notes are on the crystal's structure and ground state.", "The magnetic order is undecided, since the lowest states are too close to rank with confidence.", "In its magnetic order, a distortion shifts atoms by up to 0.05 Å, which is averaged out in the structure that is given."]}, "run_times": {"this_property": ["Our DFT code, r²SCAN single point with Bader charges (32 atoms, 144 k-points, spin-polarised): 2.9 min on 16 vCPUs (Intel Xeon)."]}}